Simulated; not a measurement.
{"formula": "C30H24N6", "space_group": "P-1", "property": "refractive index and optical absorption", "method": {"name": "r²SCAN+rVV10 by independent particles, moved to HSE06's gap, without excitons, local fields, phonons or spin–orbit coupling", "program": "dft", "known_error": "In our tests on three crystals of molecules or rare-gas atoms the refractive index was 6 to 9% too high, partly because their relaxed cells are denser than the measured ones."}, "notes": ["Local fields, which are strong in a molecule or a molecular ion, would lower the index most along its bonds, and can halve the birefringence.", "The onsets rest on HSE06's gap, which is too narrow in such crystals, and leave out excitons, which lower a real edge and so take back much of that error, or reverse it. In our two tests, that gap lay 0.3 and 0.4 eV above the measured edge of absorption.", "Coordinates of k are in the reciprocal axes of the conventional cell."], "caution": "The crystal's structure or ground state is in some doubt; see the notes after the results.", "values": {"refractive_index_at_long_wavelengths": 1.97, "electronic_permittivity": 3.9, "refractive_index_at_589_nm": 2.31, "refractive_index_at_589_nm_by_polarisation": {"at 41° from b": 1.71, "at 16° from c": 1.91, "at 40° from a": 3.07}, "birefringence_at_long_wavelengths": 0.71, "birefringence_at_589_nm": 1.365, "abbe_number": null, "onset_of_direct_absorption_at_1_per_μm_eV": 2.57, "onset_above_band_gap_eV": 0.03, "onset_of_direct_absorption_at_10_per_μm_eV": 2.59, "direct_absorption_at_589_nm_per_μm": 0, "efficiency_of_an_ideal_solar_cell_0.5_μm_thick_by_direct_absorption_percent": 10.4}, "structure": {"cell": {"a": 4.908, "b": 10.481, "c": 12.259, "alpha": 81.29, "beta": 83.15, "gamma": 84}, "sites": [["C", "2i", 0.022, 0.3466, 0.1578], ["C", "2i", 0.037, 0.7524, 0.1258], ["C", "2i", 0.0507, 0.675, 0.322], ["C", "2i", 0.0794, 0.2427, 0.7633], ["C", "2i", 0.0849, 0.0307, 0.5247], ["C", "2i", 0.2029, 0.5852, 0.7861], ["C", "2i", 0.2393, 0.0856, 0.5684], ["C", "2i", 0.2388, 0.6193, 0.6695], ["C", "2i", 0.2669, 0.6707, 0.103], ["C", "2i", 0.2479, 0.9457, 0.8486], ["C", "2i", 0.2791, 0.5929, 0.2979], ["C", "2i", 0.3667, 0.4921, 0.8465], ["C", "2i", 0.3967, 0.5878, 0.1874], ["C", "2i", 0.4126, 0.1538, 0.624], ["C", "2i", 0.4166, 0.0624, 0.8233], ["H", "2i", 0.0238, 0.3228, 0.5917], ["H", "2i", 0.0545, 0.1879, 0.9425], ["H", "2i", 0.0381, 0.9724, 0.8836], ["H", "2i", 0.2358, 0.9037, 0.7733], ["H", "2i", 0.3036, 0.4779, 0.9352], ["H", "2i", 0.3558, 0.6707, 0.0176], ["H", "2i", 0.3452, 0.8713, 0.9074], ["H", "2i", 0.3698, 0.5335, 0.3668], ["H", "2i", 0.431, 0.1052, 0.8981], ["H", "2i", 0.4395, 0.2503, 0.578], ["H", "2i", 0.3725, 0.9669, 0.2085], ["H", "2i", 0.3803, 0.8958, 0.3768], ["N", "2i", 0.2046, 0.2903, 0.1112], ["N", "2i", 0.265, 0.6469, 0.5739], ["N", "2i", 0.3081, 0.163, 0.7395]], "relaxed_in": "r²SCAN+rVV10", "starting_structure": "a measured one from the Crystallography Open Database"}, "ground_state": {"method": "r²SCAN+rVV10", "program": "dft", "energy_above_hull_meV_per_atom": 307, "magnetic_order": "none"}, "notes_on_the_results": {"notes": ["Every transition is moved up by 0.57 eV, which makes the least direct gap 2.57 eV, as in HSE06. The band gap in HSE06 is 2.54 eV, and without phonons nothing is absorbed between the two.", "The transition across r²SCAN+rVV10's least direct gap, at a point near k = (0.48, 0.25, 0.2), is weak: its Kane energy 2|p|²/m is 0.60 eV, as a mean over polarisations. The first transition at that point whose mean Kane energy is 1 eV or more lies 0.08 eV higher. But absorption is strong just above that gap, so the transition across the least direct gap doesn't describe the edge.", "Some polarisation reaches 1 per μm at 2.57 eV, and at 4.08 eV all of them do, a spread of 1.52 eV. The first polarisation lies at 36° from a and the last at 40° from a, 36° apart. In between, the strongest absorption falls back to 1.4 per μm, at 3.53 eV.", "Up to 10 eV, the mean ε₂, smoothed by 0.1 eV, has 6 peaks, of which the lowest in energy and the most prominent are 8.7 at 2.7 eV, 1.6 at 4.5 eV, 3.5 at 5.5 eV and 1.7 at 7.1 eV.", "The mean index rises by 1.1324 from 656 to 486 nm, for an Abbe number of 1.2, which doesn't count, since the crystal absorbs at or near those wavelengths.", "Sunlight (AM1.5G) offers 5.7 mA/cm² above the band gap of 2.54 eV, of which a film 500 nm thick on a mirror, with no reflection at its front, absorbs 5.0. With only the radiative loss of a perfect absorber with that gap, a film's efficiency would be 10.4%.", "The remaining notes are on the crystal's structure and ground state.", "Its volume ends 6% smaller than in the measured structure from which it began. The calculation leaves out thermal and zero-point expansion.", "In our tests on crystals of molecules, so narrow a gap in r²SCAN+rVV10 was typically 25 to 40% narrower than HSE06's, which may itself be too narrow."]}, "run_times": {"this_property": ["HSE06 single point with band energies (60 atoms, 20 k-points, bands at 9 k-points): 80 s on 32 vCPUs (Intel Xeon).", "r²SCAN+rVV10 single point with independent-particle optics (60 atoms, 32 k-points, 235 bands, k·p interpolation between the k-points): 1.7 min on 16 vCPUs (Intel Xeon).", "r²SCAN+rVV10 single point with independent-particle optics (60 atoms, 32 k-points, 1 k-point for the optics, 78 empty bands): 52 s on 16 vCPUs (Intel Xeon).", "Together these used 83 vCPU-minutes."]}}